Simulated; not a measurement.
{"formula": "ZnVF6", "space_group": "C2/m", "property": "electric field gradients and quadrupole couplings", "method": {"name": "r²SCAN+U (U = 1 eV on V)", "program": "dft", "known_error": "In our tests on 74 crystals, none a known magnet or with a U, 83 quadrupole couplings lay typically 10% from the measured ones, but small ones can be far off, and in four salts with nearly degenerate d orbitals Fe's Mössbauer splittings were mostly 1.6 to 3 times too large."}, "notes": ["The gradients are for atoms at rest. Vzz is the tensor's principal value of largest size. A coupling is the size of eQVzz/h, for the isotope's tabulated quadrupole moment Q (Stone, IAEA, INDC(NDS)-0833, 2021). A site's number counts its element's sites in the structure's order.", "The gradients are those of the magnetic state, whose order, uneven filling of the orbitals or slight distortion can give a site a gradient or an asymmetry that the structure's symmetry forbids. Where it makes a site's atoms differ, the largest is given. An NQR line leaves out the hyperfine field of that order, which would split it.", "The remaining notes are on the crystal's structure and ground state.", "In our tests on five chlorides and bromides, the gap in r²SCAN with a U was up to 1.5 eV too narrow. We have tested no fluoride, whose gap may be several eV too narrow.", "r²SCAN+U can choose the wrong magnetic order, or give one to a crystal that really has none.", "A U can give moments to a compound with one d electron that really has none, as it does the metal SrVO₃, and VO₂, whose ions really pair."], "caution": "The crystal's structure or ground state is in some doubt; see the notes after the results.", "values": {"sites": {"Zn": {"Vzz_1e21_V_per_m2": -1.65, "asymmetry": 0.15, "isotope": "67Zn", "quadrupole_coupling_size_MHz": 4.87, "highest_NQR_line_MHz": 1.45}, "V": {"Vzz_1e21_V_per_m2": 11.0, "asymmetry": 0.16, "Vzz_axis": "along b", "isotope": "51V", "quadrupole_coupling_size_MHz": 13.8, "highest_NQR_line_MHz": 2.95}, "F1": {"Vzz_1e21_V_per_m2": 11.1, "asymmetry": 0.16}, "F2": {"Vzz_1e21_V_per_m2": 11.0, "asymmetry": 0.14}}}, "structure": {"cell": {"a": 8.975, "b": 5.497, "c": 5.164, "beta": 124.89}, "sites": [["Zn", "2a", 0, 0, 0], ["V", "2d", 0, 0.5, 0.5], ["F", "4i", 0.2592, 0, 0.1456], ["F", "8j", 0.0549, 0.2604, 0.3198]], "relaxed_in": "r²SCAN+U (U = 1 eV on V)", "starting_structure": "a calculated one from the Alexandria database"}, "ground_state": {"method": "r²SCAN+U", "program": "dft", "energy_above_hull_meV_per_atom": 5, "magnetic_order": "ferromagnetic", "kind_of_order_is_decided_in_this_method": false}, "notes_on_the_results": {"notes": ["By Löwdin's projections, V's d orbitals hold 2.89 electrons, and dxy + dx²−y² − (dxz + dyz)/2 − dz² is +0.67, with z along the axis of Vzz. These counts move charge from anions to cations, so they compare only between sites with like neighbours, and to about 0.03 electron. A positive imbalance makes Vzz more positive, but uneven p orbitals, which aren't counted, often outweigh it.", "The remaining notes are on the crystal's structure and ground state.", "The crystal lies 5 meV per atom above another structure of this formula, one from the Materials Project in space group P-1.", "The magnetic order is undecided, since the lowest states are too close to rank with confidence.", "The electrons with a U may settle in several states, and this is the lowest that a search found in this cell."]}, "run_times": {"this_property": ["r²SCAN+U single point with electric field gradients (8 atoms, 384 k-points, spin-polarised): 17 s on 16 vCPUs (AMD EPYC).", "r²SCAN+U single point (8 atoms, 384 k-points, spin-polarised): 15 s on 16 vCPUs (AMD EPYC).", "Together these used 8.5 vCPU-minutes."]}}